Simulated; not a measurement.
{"formula": "NaH3Se2O6", "space_group": "P2_1/c", "property": "relaxed structure and ground state", "method": {"name": "HSEsol", "program": "dft", "in_general": "The crystal is relaxed with density functional theory in a plane-wave PAW code, using HSEsol, a hybrid of PBEsol with a quarter of exact exchange at short range, with spin. DFT starts from a learned potential's guess (PET-MAD or PET-OMat) where that lies near the starting structure, and from the starting structure too where the guess goes far. A few collinear magnetic orders are tried wherever a moment survives, and the relaxation keeps the starting symmetry unless such an order lowers it. All this is at 0 K, for perfectly ordered crystals, without zero-point energy, spin–orbit coupling, a Hubbard U or long-range dispersion forces. Here r²SCAN relaxes each crystal first and searches its magnetic orders. HSEsol then relaxes it again on a coarser k-mesh, and its energy is corrected to the usual mesh by the change that r²SCAN shows between the two. In HSE06, where we tested it, that leaves an error of about 2 meV per atom in an insulator, and up to 20 in a metal. Where both functionals give a crystal no moments and a gap of over 0.15 eV, and r²SCAN shows that the coarser mesh displaces its structure, that is corrected in the same way.", "caveats": ["HSEsol keeps HSE06's screening length, which HSE06's authors chose partly by its agreement with 13 solids' measured band gaps, and this crystal may have been among them.", "In the real crystal, each H lies in one of two places at random. Here a third of them lie midway between those places, and the rest in one of them."]}, "values": {"volume_Å3_per_atom": 11.69, "density_g_per_cm3": 3.31, "formation_energy_eV_per_atom": -1.098, "band_gap_eV": 5.93, "least_direct_gap_eV": 6.1, "magnetic_order": "none"}, "structure": {"cell": {"a": 5.755, "b": 4.798, "c": 11.516, "beta": 118.05}, "sites": [["Na", "2a", 0, 0, 0], ["H", "2b", 0.5, 0, 0], ["H", "4e", 0.2752, 0.0366, 0.6678], ["Se", "4e", 0.3307, 0.6181, 0.8316], ["O", "4e", 0.1485, 0.7053, 0.195], ["O", "4e", 0.3362, 0.6791, 0.4533], ["O", "4e", 0.3537, 0.2074, 0.6443]], "relaxed_in": "HSEsol", "starting_structure": "a calculated one from the Materials Cloud three-dimensional crystals database, as copied in the data set Massive Atomic Diversity", "before_relaxation": {"space_group": "P2_1/c", "cell": {"a": 5.742, "b": 4.739, "c": 11.572, "beta": 118.09}, "sites": [["Na", "2a", 0, 0, 0], ["H", "2b", 0.5, 0, 0], ["H", "4e", 0.2693, 0.029, 0.672], ["Se", "4e", 0.331, 0.6072, 0.8315], ["O", "4e", 0.1386, 0.7033, 0.1956], ["O", "4e", 0.3416, 0.6914, 0.4582], ["O", "4e", 0.3522, 0.2077, 0.6484]]}}, "notes_on_the_results": {"notes": ["Relaxed NaH₃Se₂O₆: space group P2_1/c, 24 atoms in the primitive cell, 11.69 Å³ per atom, 3.31 g/cm³", "Neighbours: Na has 6 O (2 at 2.39, 2 at 2.40 and 2 at 2.44 Å) [NaO₆ octahedron, angles 82 to 98°]. H1 has 2 O at 1.20 Å (180° apart). H2 has 1 O at 1.03 Å, and faces 1 O at 1.48 Å (O–H···O 177°). Se has 3 O (1 at 1.66, 1 at 1.69 and 1 at 1.76 Å) [SeO₃ trigonal pyramid]. O1 has 1 H at 1.48 Å on another atom, 1 Se at 1.66 Å and 1 Na at 2.44 Å. O2 has 1 H at 1.20 Å, 1 Se at 1.69 Å and 1 Na at 2.40 Å. O3 has 1 H at 1.03 Å, 1 Se at 1.76 Å and 1 Na at 2.39 Å.", "Formation energy: −1.098 eV per atom, from bcc Na (space group Im-3m), H₂ molecules, trigonal Se (space group P3_121) and O₂ molecules.", "Magnetism: no moments.", "r²SCAN had relaxed the crystal to 11.96 Å³ per atom.", "Band gap (HSEsol): 5.93 eV, indirect, from the zone-boundary point k = (0, 0.5, 0.5) to a point near k = (0.5, 0.21, 0). The least direct gap is 6.10 eV, at a point near k = (0.5, 0.24, 0). On this structure r²SCAN's gap is 4.93 eV, and its least direct gap is 5.10 eV. Here k is in the reciprocal axes of the conventional cell."]}, "run_times": {"this_calculation": ["The learned potential PET-MAD, first guess at the structure, which DFT may not use (24 atoms): 14 s on 4 vCPUs (AMD EPYC).", "r²SCAN single point, 2 runs (24 atoms): 6 s (12 k-points) and 12 s (36 k-points, spin-polarised) on 4 vCPUs (AMD EPYC).", "r²SCAN single point, 2 runs (24 atoms): 6 s (128 k-points) and 17 s (144 k-points) on 16 vCPUs.", "r²SCAN relaxation (24 atoms, 36 k-points, 7 steps): 19 s on 16 vCPUs (Intel Xeon).", "HSEsol relaxation (24 atoms, 12 k-points, 9 steps): 2.6 min on 16 vCPUs (AMD EPYC).", "r²SCAN single point with band energies, 2 runs (24 atoms, 36 k-points): 4 s (bands at 25 k-points) and 20 s (bands at 94 k-points) on 16 vCPUs.", "HSEsol single point with band energies (24 atoms, 24 k-points, bands at 3 k-points): 88 s on 16 vCPUs (Intel Xeon).", "Together these used 85 vCPU-minutes."]}}